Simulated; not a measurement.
{"formula": "CaRu2GeN", "space_group": "Cmcm", "property": "electric field gradients and quadrupole couplings", "method": {"name": "r²SCAN", "program": "dft", "known_error": "In our tests on 74 crystals, 83 quadrupole couplings of various elements lay typically 10% from the measured ones, and within 25% four times in five, though small ones can be far off."}, "notes": ["The gradients are for atoms at rest. Vzz is the tensor's principal value of largest size. A coupling is the size of eQVzz/h, for the isotope's tabulated quadrupole moment Q (Stone, IAEA, INDC(NDS)-0833, 2021)."], "caution": "Some of these results are doubtful; see the notes after them.", "values": {"sites": {"Ca": {"Vzz_1e21_V_per_m2": -0.47, "asymmetry": 0.22, "isotope": "43Ca", "quadrupole_coupling_size_MHz": 0.467, "highest_NQR_line_MHz": 0.1}, "Ru": {"Vzz_1e21_V_per_m2": 8.67, "asymmetry": 0.91, "isotope": "101Ru", "quadrupole_coupling_size_MHz": 96.5, "highest_NQR_line_MHz": 25.9}, "Ge": {"Vzz_1e21_V_per_m2": -4.01, "asymmetry": 0.76, "isotope": "73Ge", "quadrupole_coupling_size_MHz": 19.0, "highest_NQR_line_MHz": 3.01}, "N": {"Vzz_1e21_V_per_m2": -2.49, "asymmetry": 0.78, "Vzz_axis": "towards a neighbouring Ru", "isotope": "14N", "quadrupole_coupling_size_MHz": 1.23, "highest_NQR_line_MHz": 1.17}}}, "structure": {"cell": {"a": 3.788, "b": 11.19, "c": 7.279}, "sites": [["Ca", "4c", 0, 0.4571, 0.25], ["Ru", "8f", 0, 0.1604, 0.0516], ["Ge", "4c", 0, 0.7323, 0.25], ["N", "4a", 0, 0, 0]], "relaxed_in": "r²SCAN", "starting_structure": "a calculated one, made by putting other elements into a structure from the Materials Project or the Crystallography Open Database and relaxing it with the learned potential PET-OMat"}, "ground_state": {"method": "r²SCAN", "program": "dft", "energy_above_hull_meV_per_atom": 0, "magnetic_order": "none"}, "notes_on_the_results": {"notes": ["By Löwdin's projections, N's p orbital along the axis of Vzz holds 1.31 electrons, and the two across it 1.34 each on average. These counts move charge from anions to cations, so they compare only between sites with like neighbours, and to about 0.03 electron. In our tests an imbalance of under 0.2 electron followed the gradient poorly.", "At Ca, Ru and Ge, a coarser mesh of k-points may change the gradient by up to a quarter, or by 0.04 × 10²¹ V/m² where it is small.", "Where the asymmetry is near 1, Vzz's sign and axis say little."]}, "run_times": {"this_property": ["r²SCAN single point with electric field gradients, 2 runs (10 atoms): 12 s (1,152 k-points) and 23 s (2,592 k-points) on 16 vCPUs (AMD EPYC).", "r²SCAN single point (10 atoms, 600 k-points): 35 s on 4 vCPUs (AMD EPYC).", "Together these used 12 vCPU-minutes."]}}